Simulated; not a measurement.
{"formula": "GaAlP2", "space_group": "P-4m2", "property": "point defect", "of": {"defect": "interstitial H"}, "method": {"name": "DD-RSH-CAM supercell at one k-point, with the atoms held where r²SCAN left them after a search in PBEsol, and corrected for its size", "program": "VASP 6.6.1, with our DFT code for the band gap and the permittivities, and pydefect 0.10.1 for the correction", "known_error": "Hydrogen's levels were 0.13 eV from measured ones on average in eight semiconductors."}, "notes": ["Charges from +1 to −1 were calculated, in a supercell of 48 atoms whose images lie 10.2 Å apart. There, at one mean-value k-point, away from Γ, VASP relaxed ten defect structures with PBEsol, and then, with r²SCAN, the best at each charge that the defect held. A relaxation stops, often at its first step in the second functional, once it is predicted to gain under 4 meV more in the first or 8 meV in the second, and that gain is counted. One that runs out of steps may have up to 50 meV left. The size correction (after Kumagai and Oba) uses a static permittivity of 10.4 to 10.5 by axis.", "VASP then ran DD-RSH-CAM on four of the defect's structures and on the perfect cell, with the atoms held. Those are the states that were stable in r²SCAN or might become so, and the hybrid hasn't tested any other charge. The valence-band top is the perfect cell's highest level, moved by r²SCAN's step from its k-point to the true top, and the gap of 2.4 eV is DD-RSH-CAM's by our DFT code. DD-RSH-CAM's share of exact exchange falls from 100% at short range to 12% at long range, which is the inverse of the crystal's electronic permittivity, and is half way between at 0.4 Å.", "Only its likeliest places were calculated, so a lower one may have been missed. Only the nearest neighbours are listed, so longer bonds may be left out.", "The remaining notes are on the crystal's structure and ground state.", "The gap in r²SCAN is typically 20 to 30% too narrow, by our tests."], "caution": "Some of these results are doubtful; see the notes after them.", "structure": {"cell": {"a": 3.867, "c": 5.464}, "sites": [["Ga", "1a", 0, 0, 0], ["Al", "1c", 0.5, 0.5, 0.5], ["P", "2g", 0, 0.5, 0.2501]], "relaxed_in": "r²SCAN", "starting_structure": "a calculated one from the Materials Project"}, "values": {"host_band_gap_eV": 2.4, "stable_charges": [1, -1], "transition_levels": [{"charges": "+1/-1", "above_valence_band_eV": 1.33, "below_conduction_band_eV": 1.07}]}, "ground_state": {"method": "r²SCAN", "program": "our DFT code", "energy_above_hull_meV_per_atom": 4, "magnetic_order": "none"}, "notes_on_the_results": {"notes": ["As the Fermi level rises through the gap, the defect's charge goes from +1 to −1. (+1/−1) lies 1.33 eV above the valence-band top and 1.07 eV below the conduction-band bottom. It takes more than one electron at once (negative U), and there the charge 0 lies 0.74 eV higher.", "Counting from the valence-band top, the study from r²SCAN's energies, in HSE06's gap of 2.3 eV, has (+1/−1) at 1.20 eV. That puts (+1/−1) 1.09 eV below HSE06's conduction-band bottom.", "At a charge of +1, it has 1 P at 1.40 Å. At a charge of −1, it has 2 Al at 1.81 to 1.87 Å.", "Another form of this crystal is 1 meV per atom lower, so this one may be unstable to a distortion that this supercell can't hold."]}, "run_times": {"this_property": ["Our DFT code, r²SCAN DFPT permittivity and Born charges with their ground state (4 atoms, 245 k-points, 700-point k-mesh for the density and further k-points of its own for the field's response): 22 s on 4 vCPUs (Intel Xeon 6975P-C).", "Our DFT code, RPA@r²SCAN dielectric matrix at one q-point with its ground state (4 atoms, 4 k-points, 733 empty bands, 150 eV screening cutoff): 9 s on 4 vCPUs (Intel Xeon).", "Our DFT code, DD-RSH-CAM single point (4 atoms, 108 k-points): 6 s on 16 vCPUs (AMD EPYC).", "Our DFT code, DD-RSH-CAM's screened stand-in single point with band energies (4 atoms, 108 k-points, bands at 1 k-point): 12 s on 16 vCPUs (Intel Xeon).", "Our DFT code, r²SCAN single point (4 atoms, 108 k-points): 3 s on 4 vCPUs (AMD EPYC 9R45).", "Our DFT code, HSE06 single point with band energies (4 atoms, 108 k-points, bands at 1 k-point): 12 s on 16 vCPUs (Intel Xeon).", "Our DFT code, r²SCAN single point with band energies (4 atoms, 216 k-points, bands at 4 k-points): 5 s on 4 vCPUs (Intel Xeon 6975P-C).", "Our DFT code, r²SCAN DFPT Γ-point phonons, permittivity and Born charges with their ground state (4 atoms, 245 k-points, 700-point k-mesh for the density and further k-points of its own for the field's response): 22 s on 4 vCPUs (Intel Xeon 6975P-C).", "pydefect, finite-size charge corrections, 15 runs: 2 to 3 s each on 4 vCPUs (Intel Xeon), summing to 33 s.", "Its runs, timed or not, include those on the perfect crystal, and the semilocal search for the defect's structures."]}}